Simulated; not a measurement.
{"formula": "La6FeBr10", "space_group": "P4_1", "property": "effective masses", "method": {"name": "r²SCAN+rVV10 without spin–orbit coupling or phonons, as the bare bands' conductivity masses, averaged over each edge's carriers at 300 K", "program": "The DFT code and BoltzTraP2 26.3.1"}, "notes": ["A carrier's mass is the harmonic mean over directions.", "The distance to the next band is the least at one k-point, among the states within 0.1 eV of the edge.", "A density-of-states mass gives the effective density of states at 300 K, and can lie under the conductivity mass where a band isn't parabolic."], "caution": "Some of these results are doubtful; see the notes after them.", "structure": {"cell": {"a": 8.277, "c": 29.835}, "sites": [["La", "4a", 0.0953, 0.3001, 0], ["La", "4a", 0.1201, 0.3496, 0.8713], ["La", "4a", 0.1965, 0.3922, 0.4856], ["La", "4a", 0.2131, 0.3119, 0.3577], ["La", "4a", 0.2052, 0.7365, 0.9304], ["La", "4a", 0.2353, 0.2983, 0.6618], ["Fe", "4a", 0.0483, 0.5046, 0.43], ["Br", "4a", 0.0044, 0.0265, 0.6318], ["Br", "4a", -0.0021, 0.5256, 0.0776], ["Br", "4a", 0.0401, 0.9047, 0.0059], ["Br", "4a", 0.1393, 0.6173, 0.1863], ["Br", "4a", 0.1407, 0.6765, 0.8233], ["Br", "4a", 0.1512, 0.6672, 0.6879], ["Br", "4a", 0.1887, 0.6507, 0.3161], ["Br", "4a", 0.242, 0.2757, 0.7653], ["Br", "4a", 0.3716, 0.5593, 0.0079], ["Br", "4a", 0.4666, 0.5044, 0.8818]], "relaxed_in": "r²SCAN+rVV10", "starting_structure": "a measured one from the Crystallography Open Database"}, "values": {"electron_mass_mₑ": 5.6, "electron_masses_by_direction_mₑ": {"in the ab plane": 7.7, "along c": 3.6}, "electron_density_of_states_mass_mₑ": 5.2, "effective_density_of_conduction_states_at_300_K_per_cm3": 3e+20, "conduction_bottom_at": "M", "distance_to_the_next_conduction_band_eV": 0.0, "hole_mass_mₑ": 13, "hole_masses_by_direction_mₑ": {"in the ab plane": 17, "along c": 8.8}, "hole_density_of_states_mass_mₑ": 9.9, "effective_density_of_valence_states_at_300_K_per_cm3": 7.8e+20, "valence_top_at": "M", "distance_to_the_next_valence_band_eV": 0.0}, "ground_state": {"method": "r²SCAN+rVV10", "program": "dft", "energy_above_hull_meV_per_atom": 0, "magnetic_order": "none"}, "notes_on_the_results": {"notes": ["The remaining notes are on the crystal's structure and ground state.", "Learned potentials relaxed some other structures of this formula and put them higher, and DFT didn't calculate them, so one may still be lower.", "At its size, the gap in r²SCAN+rVV10 is typically 20 to 40% too narrow, by our tests, and can be under half the real one."], "on_the_method": {"known_error": "We have no test on bands as narrow as its electrons' and holes', whose masses depend strongly on the functional, and whose real carriers often hop as small polarons."}}, "run_times": {"this_property": ["r²SCAN+rVV10 single point with band energies, 7 runs (68 atoms, 16 k-points): from 31 s (bands at 1 k-point) to 23 min (bands at 320 k-points) on 16 vCPUs (AMD EPYC), summing to 61 min.", "BoltzTraP2, band interpolation and Boltzmann transport (68 atoms, 30 bands, 181 irreducible k-points): 7 s on 4 vCPUs (AMD EPYC).", "Together these used 16 vCPU-hours."]}}